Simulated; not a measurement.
{"formula": "BaZnMo2O8", "space_group": "P-3m1", "property": "refractive index and optical absorption", "method": {"name": "r²SCAN by independent particles, moved to HSE06's gap, without excitons, local fields, phonons or spin–orbit coupling", "program": "dft", "known_error": "In our tests on 54 crystals with direct gaps over 1.2 eV, it missed the refractive index measured below the gap by 3% on average, while Abbe numbers were about a quarter too high, and absorption near the edge was often only half the measured."}, "notes": ["The onsets share the error of HSE06's gap. In our tests on 35 oxides of early transition metals to which it gave over 4 eV, HSE06's gap was always wider than the measured one, mostly an edge of absorption, by 1.0 eV on average.", "The remaining notes are on the crystal's structure and ground state.", "In a wide-gap oxide of Ti, V, Nb, Ta, Mo or W, the gap in r²SCAN is typically 0 to 15% below the measured edge of absorption, by our tests."], "structure": {"cell": {"a": 5.728, "c": 7.118}, "sites": [["Ba", "1a", 0, 0, 0], ["Zn", "1b", 0, 0, 0.5], ["Mo", "2d", "1/3", "2/3", 0.2471], ["O", "2d", "1/3", "2/3", 0.0014], ["O", "6i", 0.1626, 0.8374, 0.3195]], "relaxed_in": "r²SCAN", "starting_structure": "a calculated one from the Alexandria database"}, "values": {"refractive_index_at_long_wavelengths": 1.89, "electronic_permittivity": 3.56, "refractive_index_at_589_nm": 1.92, "refractive_index_at_589_nm_by_polarisation": {"across c": 1.93, "along c": 1.91}, "birefringence_at_long_wavelengths": 0.014, "birefringence_at_589_nm": 0.017, "abbe_number": 33, "onset_of_direct_absorption_at_1_per_μm_eV": 5.77, "onset_above_band_gap_eV": 0.04, "onset_of_direct_absorption_at_10_per_μm_eV": 5.92, "direct_absorption_at_589_nm_per_μm": 0, "efficiency_of_an_ideal_solar_cell_0.5_μm_thick_by_direct_absorption_percent": 0.0}, "ground_state": {"method": "r²SCAN", "program": "dft", "energy_above_hull_meV_per_atom": 33, "magnetic_order": "none"}, "notes_on_the_results": {"notes": ["Every transition is moved up by 1.21 eV, which makes the least direct gap 5.77 eV, as in HSE06. The band gap in HSE06 is 5.73 eV, and without phonons nothing is absorbed between the two.", "The transition across r²SCAN's least direct gap, at L, is weak: its Kane energy 2|p|²/m is 0.50 eV, as a mean over polarisations (0.76 across c and 0.00 along c). The first transition at that point whose mean Kane energy is 1 eV or more lies 0.63 eV higher.", "Some polarisation reaches 1 per μm at 5.77 eV, and at 5.93 eV all of them do, a spread of 0.15 eV. By axis, it is first reached at 5.77 eV across c and 5.93 eV along c.", "Up to 13 eV, the mean ε₂, smoothed, has peaks of 5.2 at 6.4 eV, 6.5 at 8.3 eV, 4.7 at 10.7 eV and 2.0 at 12.2 eV."]}, "run_times": {"this_property": ["HSE06 single point with band energies (12 atoms, 36 k-points, bands at 4 k-points): 19 s on 16 vCPUs (AMD EPYC).", "r²SCAN single point with independent-particle optics, 2 runs (12 atoms, 100 k-points): 14 s (1 k-point for the optics, 41 empty bands) and 6.8 min (57 empty bands) on 4 vCPUs (AMD EPYC).", "Together these used 33 vCPU-minutes."]}}